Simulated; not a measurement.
{"formula": "CuAlTeS", "space_group": "Cc", "property": "surface energy and band edges", "of": {"face": "(1 1 0)", "terminations": ["Cu, with Te at 0.63 Å and Cu at 1.54 Å beneath it as cut", "Te, with Al at 0.86 Å beneath it as cut"]}, "method": {"name": "r²SCAN on a slab, with HSE06 for the band edges that are marked so", "program": "dft", "known_error": "In our tests on ten faces, ionisation energies were on average 0.4 eV off in HSE06 and 0.8 in r²SCAN, and up to 1.1 and 1.7 too low (MgO), and seven faces' affinities 0.3 and 0.4 eV off on average, and up to 0.9 and 1.2; the surface energy is untested."}, "notes": ["The band edges are the crystal's own, and leave out the face's states in the gap, which either side may hold.", "The cut breaks 5.7 Cu–Te (2.59 to 2.60 Å), 2.8 Al–Te (2.62 Å) and 2.8 Cu–S (2.31 Å) bonds per nm², for the two new faces together.", "The slab's two sides differ, so its energy and stress are their means, and any pair of numbers is in the order of the terminations.", "The slab is bare and stoichiometric. A learned potential (PET-OMat) chose its cut and starting positions, from which r²SCAN relaxed it, with its middle held. A reconstruction may have been missed.", "The values leave out spin–orbit coupling.", "The remaining notes are on the crystal's structure and ground state.", "r²SCAN puts Cu's and Ag's filled d levels too high, so such a compound's gap is typically 0.6 to 1.1 eV too narrow, and can close."], "caution": "Some of these results are doubtful; see the notes after them.", "structure": {"cell": {"a": 8.003, "b": 8.001, "c": 6.83, "beta": 124.73}, "sites": [["Cu", "4a", 0, 0.1511, 0], ["Al", "4a", 0.0449, 0.3941, 0.4986], ["Te", "4a", 0.148, 0.121, 0.7497], ["S", "4a", 0.15, 0.3788, 0.249]], "relaxed_in": "r²SCAN", "starting_structure": "a calculated one from the Open Quantum Materials Database", "slab": {"atoms": 32, "thickness_A": 20.3, "surface_cell": {"a": 5.66, "b": 6.83, "gamma": 113.8}}}, "values": {"mean_surface_energy_J_per_m2": 0.43, "ionisation_energy_eV": [4.96, 5.38], "electron_affinity_eV": [3.14, 3.56], "ionisation_energy_hse06_eV": [5.56, 5.89], "electron_affinity_hse06_eV": [3.07, 3.41], "empty_surface_states_below_conduction_bottom_eV": 0.27, "mean_tensile_surface_stress_averaged_over_directions_N_per_m": 0.7, "outer_atoms_move_out_from_slab_middle_A": [{"Cu": -1.08}, {"Te": 0.09}]}, "ground_state": {"method": "r²SCAN", "program": "dft", "energy_above_hull_meV_per_atom": 45, "magnetic_order": "none"}, "notes_on_the_results": {"notes": ["Relaxing moves Cu atoms by up to 1.2 Å, so the values are of a face that has rearranged, and may no longer end as it was cut."]}, "run_times": {"this_property": ["The learned potential PET-OMat, first guess at the structure, which DFT may not use (8 atoms): 8 s on 4 vCPUs (AMD EPYC).", "The learned potential PET-OMat, screening and relaxations of candidate slabs, 3 runs (at most 128 atoms): from 64 s (1 face) to 4.0 min (13 faces) on 16 vCPUs (AMD EPYC), summing to 6.3 min.", "r²SCAN relaxation in a fixed cell, 2 runs (24 atoms, 9 k-points, cell with vacuum, 5 steps): 22 to 30 s each on 16 vCPUs (AMD EPYC).", "r²SCAN relaxation in a fixed cell (24 atoms, 9 k-points, cell with vacuum, 6 steps): 47 s on 4 vCPUs (AMD EPYC 9R45).", "r²SCAN relaxation in a fixed cell (24 atoms, 9 k-points, cell with vacuum, 5 steps): 4 s on one H100 GPU.", "r²SCAN single point, 5 runs: from 11 s (8 atoms, 60 k-points) to 2.4 min (24 atoms, 9 k-points, cell with vacuum) on 4 vCPUs, summing to 4.4 min.", "r²SCAN single point (24 atoms, 12 k-points, cell with vacuum): 19 s on 16 vCPUs (AMD EPYC).", "r²SCAN single point (24 atoms, 12 k-points, cell with vacuum): 3 s on one H100 GPU.", "r²SCAN relaxation in a fixed cell, 6 runs (9 k-points, cell with vacuum): from 21 s (24 atoms, 5 steps) to 31 s (32 atoms, 5 steps) on 16 vCPUs (AMD EPYC), summing to 2.6 min.", "r²SCAN single point, 9 runs (cell with vacuum): from 13 s (24 atoms, 12 k-points) to 22 s (32 atoms, 12 k-points) on 16 vCPUs (AMD EPYC), summing to 2.8 min.", "r²SCAN single point, 5 runs (24 atoms, cell with vacuum): from 8 s (4 k-points) to 24 s (6 k-points) on 4 vCPUs (AMD EPYC), summing to 95 s.", "r²SCAN single point with band energies, 5 runs (cell with vacuum): from 39 s (40 atoms, 9 k-points, bands at 20 k-points) to 64 s (32 atoms, 12 k-points, bands at 29 k-points) on 16 vCPUs (AMD EPYC), summing to 4.3 min.", "r²SCAN single point with band energies, 2 runs (8 atoms, bands at 1 k-point): 5 s (45 k-points) and 6 s (60 k-points) on 4 vCPUs (AMD EPYC).", "HSE06 single point with band energies (8 atoms, 60 k-points, bands at 2 k-points): 17 s on 16 vCPUs (AMD EPYC).", "HSE06 single point, 5 runs (24 atoms, cell with vacuum): from 26 s (4 k-points) to 40 s (6 k-points) on 16 vCPUs (AMD EPYC), summing to 2.8 min.", "Together these used 5.9 vCPU-hours and 7 s of an H100.", "These runs were for 5 cuts of its faces together."]}}